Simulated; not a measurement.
{"formula": "BaSiO3", "space_group": "P2_12_12_1", "property": "vacancy", "of": {"defect": "O vacancy", "site": ["O", "4a", 0.1771, 0.2794, 0.5434], "charge": 0}, "method": {"name": "r²SCAN supercell, relaxed in a fixed cell", "program": "dft", "known_error": "In 25 pure metals the vacancy's energy was 0.3 eV from the measured one on average and up to 1.1 eV off, and O's in twelve oxides 0.8 eV and up to 1.9; no alloy or metallic compound was checked, and of magnetic compounds only two oxides, whose O vacancies were 0.3 and 0.9 eV too high."}, "notes": ["It is in a supercell of 80 atoms that repeats every 10.8 Å.", "In the compound the chemical potential of O is at most its element's, and wherever it is lower, the vacancy costs less by as much.", "Only the neutral defect was calculated, though in a crystal with a gap a charged one may cost less.", "An element's sites are numbered in the order in which the structure lists them.", "The remaining notes are on the crystal's structure and ground state.", "A real form can lie above another if it is made at high pressure or temperature. DFT can also misrank two forms, as r²SCAN puts rutile above anatase, and hcp Co above bcc.", "The gap in r²SCAN is typically 20 to 30% too narrow, by our tests."], "structure": {"cell": {"a": 4.589, "b": 5.618, "c": 12.475}, "sites": [["Ba", "4a", 0.229, 0.1867, 0.1426], ["Si", "4a", 0.1759, 0.8004, 0.9266], ["O", "4a", 0.1771, 0.2794, 0.5434], ["O", "4a", 0.2408, 0.0762, 0.904], ["O", "4a", 0.2436, 0.6141, 0.8329]], "relaxed_in": "r²SCAN", "starting_structure": "a calculated one from the Materials Project"}, "values": {"formation_energy_with_its_atom_put_in_its_element_eV": 5.7, "the_same_with_no_atom_moved_eV": 6.58, "element_as": "O₂ molecules", "change_of_net_moment_muB": 0.0}, "ground_state": {"method": "r²SCAN", "program": "dft", "energy_above_hull_meV_per_atom": 15, "magnetic_order": "none"}, "notes_on_the_results": {"notes": ["Of the sites that DFT relaxed, the cheapest is O1.", "Relaxing moves the nearest atoms: 2 Si by 0.25 Å inwards on average. The distances that shorten by 0.4 Å or more, to under 3.6 Å, are 1 Ba–O from 3.58 to 3.02 Å, 1 Si–Si from 2.99 to 2.40 Å, 2 O–Si from 3.98 to 3.47 Å and 1 O–Si from 4.20 to 3.57 Å.", "The crystal's gap in r²SCAN is 5.36 eV, and the vacancy leaves 2.0 electrons in it, about 1.1 eV above the valence band.", "A learned potential (PET-OMat) gave DFT its first guesses, and found no other low minimum by pushing the atoms around this vacancy. From the undistorted crystal, DFT reached the same energy. Also relaxed: O2, 0.14 eV higher (its largest move is O's 0.31 Å, its shortest new contact is Ba–O at 3.17 Å and its highest filled level lies about 2.1 eV above the valence band); O3, 0.17 eV higher (its largest move is Si's 0.15 Å and its highest filled level lies about 2.0 eV above the valence band).", "The remaining notes are on the crystal's structure and ground state.", "The crystal lies 15 meV per atom above another structure of this formula, one from the Materials Project in space group C2/c."]}, "run_times": {"this_property": ["The learned potential PET-OMat, relaxations of a supercell with a vacancy (79 atoms, 3 defect positions): 2.0 min on 16 vCPUs (Intel Xeon).", "r²SCAN relaxation in a fixed cell, 4 runs (79 atoms, 6 k-points): from 90 s to 4.9 min (both of those: 8 steps) on 4 vCPUs, summing to 10 min.", "r²SCAN relaxation in a fixed cell, 2 runs (79 atoms, 6 k-points): 57 s (12 steps) and 68 s (7 steps) on 16 vCPUs.", "r²SCAN relaxation in a fixed cell (80 atoms, 6 k-points, 6 steps): 4 s on one H100 GPU.", "r²SCAN single point, 10 runs: from 21 s (20 atoms, 24 k-points) to 2.9 min (79 atoms, 6 k-points, spin-polarised) on 4 vCPUs, summing to 15 min.", "r²SCAN single point, 6 runs (79 atoms): from 23 s (6 k-points) to 72 s (6 k-points, spin-polarised) on 16 vCPUs (AMD EPYC), summing to 3.7 min.", "r²SCAN single point, 3 runs (79 atoms): from 4 s (16 k-points) to 4 s (6 k-points, spin-polarised) on one H100 GPU, summing to 12 s.", "Together these used 3.8 vCPU-hours and 16 s of an H100.", "Its runs, timed or not, include those on the perfect crystal, but not any shared ones behind its element's energy."]}}